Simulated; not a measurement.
{"formula": "CaIrIn4", "space_group": "Pmma", "property": "Seebeck coefficient against doping and temperature", "of": {"carriers": "electrons"}, "method": {"name": "Boltzmann equation at a constant relaxation time, on r²SCAN's bands with spin–orbit coupling", "program": "The DFT code and BoltzTraP2 26.3.1", "known_error": "In our tests on six undoped semimetals at 300 K, it had the wrong sign in four, and missed the measured coefficients by 9 to 177 μV/K. In later tests with the DFT code on ScAs and WSi₂, whose bands overlap by over 1 eV, it had the right signs, and missed their small coefficients by up to 7 μV/K. Our only test on a doped crystal whose bands overlap by over 0.1 eV in r²SCAN was Cu₃SbSe₄, which is really a semiconductor, and there it missed measured coefficients by up to 340 μV/K. Our checks add no k-points between the lines that a note describes, so a value can occasionally be off by several times what they show, above all where many bands cross near an edge, as in a supercell."}, "notes": ["Each mass is that of one parabolic band with as many electrons and the same conductivity or Seebeck coefficient. Those are of the electrons alone, and count the undoped crystal's own among them. The Seebeck mass is null where no such band was found.", "The values without an axis are for grains of all orientations side by side.", "While one sign of carrier conducts, the coefficient depends on how the relaxation time changes with energy, and not on its length. The second set of values has scattering in proportion to the density of states, which in doped crystals missed measurements by more, nearly always falling short, and sometimes had the wrong sign. Among undoped semimetals it had the measured sign in CoSi, NbP, NbAs, TaAs and ScAs, but on r²SCAN's bands not in Fe₂VAl.", "Doping only moves the Fermi level in the static crystal's bands, which is crude at 10²¹ per cm³. Phonon drag and polarons are left out, and whether the crystal can be so doped or so heated isn't calculated."], "caution": "Some of these results are doubtful; see the notes after them.", "structure": {"cell": {"a": 8.7, "b": 4.267, "c": 7.494}, "sites": [["Ca", "2e", 0.25, 0, 0.4017], ["Ir", "2e", 0.25, 0, 0.8057], ["In", "2a", 0, 0, 0], ["In", "2f", 0.25, 0.5, 0.0668], ["In", "4j", 0.0652, 0.5, 0.6854]], "relaxed_in": "r²SCAN", "starting_structure": "a calculated one from the Materials Project"}, "values": {"net_doping_per_cm3": [1e+18, 1e+19, 1e+20, 1e+21], "seebeck_coefficient_microvolt_per_K": {"300 K": [1, 1, 1, 4], "600 K": [3, 3, 3, 6], "900 K": [5, 5, 5, 8]}, "seebeck_coefficient_with_scattering_by_density_of_states_microvolt_per_K": {"300 K": [-7, -7, -7, -5], "600 K": [-15, -15, -14, -9], "900 K": [-21, -21, -21, -13]}, "seebeck_coefficient_by_axis_microvolt_per_K": {"a": {"300 K": [0, 0, 0, 4], "600 K": [5, 5, 4, 3], "900 K": [9, 9, 8, 2]}, "b": {"300 K": [2, 2, 2, 4], "600 K": [3, 3, 4, 8], "900 K": [5, 5, 6, 11]}, "c": {"300 K": [1, 1, 1, 2], "600 K": [0, 0, 1, 4], "900 K": [0, 0, 1, 6]}}, "conductivity_over_relaxation_time_1e18_per_ohm_m_s": {"300 K": [230, 230, 230, 220], "600 K": [230, 230, 230, 220], "900 K": [220, 220, 220, 220]}, "conductivity_over_relaxation_time_by_axis_1e18_per_ohm_m_s": {"a": {"300 K": [140, 140, 140, 140], "600 K": [140, 140, 140, 140], "900 K": [140, 140, 140, 140]}, "b": {"300 K": [350, 350, 350, 340], "600 K": [350, 350, 350, 330], "900 K": [340, 340, 340, 330]}, "c": {"300 K": [190, 190, 190, 180], "600 K": [180, 180, 180, 180], "900 K": [180, 180, 180, 180]}}, "undoped_seebeck_coefficient_microvolt_per_K": {"300 K": 1, "600 K": 3, "900 K": 5}, "undoped_seebeck_coefficient_with_scattering_by_density_of_states_microvolt_per_K": {"300 K": -7, "600 K": -15, "900 K": -21}, "undoped_seebeck_coefficient_by_axis_microvolt_per_K": {"a": {"300 K": 0, "600 K": 5, "900 K": 9}, "b": {"300 K": 2, "600 K": 3, "900 K": 5}, "c": {"300 K": 1, "600 K": 0, "900 K": 0}}, "undoped_conductivity_over_relaxation_time_1e18_per_ohm_m_s": {"300 K": 230, "600 K": 230, "900 K": 220}, "undoped_conductivity_over_relaxation_time_by_axis_1e18_per_ohm_m_s": {"a": {"300 K": 140, "600 K": 140, "900 K": 140}, "b": {"300 K": 350, "600 K": 350, "900 K": 340}, "c": {"300 K": 190, "600 K": 180, "900 K": 180}}, "undoped_carriers_of_each_sign_per_cm3": {"300 K": 3.3e+21, "600 K": 3.3e+21, "900 K": 3.3e+21}, "fermi_level_above_the_conduction_band_bottom_eV": {"300 K": [0.99, 1.0, 1.01, 1.11], "600 K": [1.0, 1.0, 1.01, 1.12], "900 K": [1.01, 1.01, 1.02, 1.12]}, "conductivity_mass_in_electron_masses": {"300 K": [1.0, 1.0, 1.0, 1.1], "600 K": [1.0, 1.0, 1.0, 1.2], "900 K": [1.0, 1.0, 1.1, 1.2]}, "seebeck_mass_in_electron_masses": {"300 K": [null, null, null, null], "600 K": [null, null, null, null], "900 K": [0.11, 0.11, null, null]}, "overlap_of_these_bands_eV": 2.63}, "ground_state": {"method": "r²SCAN", "program": "dft", "energy_above_hull_meV_per_atom": 0, "magnetic_order": "none"}, "notes_on_the_results": {"notes": ["The undoped crystal's own electrons and holes change the coefficient by 10 μV/K or more up to 10²¹ per cm³ at 300 K, up to 10²¹ at 600 K and up to 10²¹ at 900 K, and the second set's often at heavier doping and lower temperature too. Those values, of which some even have their sign reversed, hang on the overlap, and on giving electrons and holes the same relaxation time. HSE06 gives these bands no gap.", "The bands have an overlap of 2.63 eV, against an overlap of 3.00 eV without spin–orbit coupling. A narrow gap or an overlap can change much with the method, and these results with it.", "Within 0.3 eV of their bottom, the conduction bands have minima at the zone-boundary point k = (0.5, 0.5, 0) (one valley) and at a point near k = (0, 0.5, 0.08) (2 valleys, 0.06 eV higher). Here k is in the reciprocal axes of the conventional cell. Valleys with a barrier of under 15 meV between them count as one. Where two bands cross, the interpolation can make the crossing look like a valley.", "The sums count the calculated bands' states within 1.2 eV of the band edges, with BoltzTraP2's limit on the Fermi function's argument (fd._FD_XMAX) set to 60. For the second set, our script finds the mean squared velocity at each energy in bins of 0.005 meV, on up to eight randomly shifted k-meshes.", "BoltzTraP2 interpolated the bands from 2,385 k-points that symmetry leaves distinct, and misses further points in and around the overlap by about 1 meV. The crystal's lattice planes lie up to 8.7 Å apart, so each k-point near a band edge was put on a line of 12 across the zone, at right angles to those planes. As a check, the sums were repeated with lines of half as many, and with a Fourier series that is smoother from one line to the next, and on a coarser mesh of the interpolated bands, each time with other random shifts. That changes the given tables of Seebeck coefficients and conductivities by 3% or less, with a coefficient's size taken as at least 86 μV/K and at most 500.", "If the real crystal has a gap, even HSE06 may leave it too narrow or closed, since the structure was relaxed without one, which can move the bonds that set it.", "The undoped values hang on the overlap, and the coefficient above all on the assumption that electrons and holes have the same relaxation time. At 300, 600 and 900 K the two sets disagree even in its sign, so the bands alone don't settle it.", "No doping that was calculated gives the coefficient the carriers' own sign, so they have no power factor."]}, "run_times": {"this_property": ["r²SCAN+SOC single point with band energies, 14 runs (12 atoms, 200 k-points): from 47 s (bands at 36 k-points) to 10 min (bands at 209 k-points) on 16 vCPUs, summing to 50 min.", "BoltzTraP2, band interpolation and Boltzmann transport, 4 runs (12 atoms, 17 bands): from 53 s to 1.8 min (both of those: 2,385 irreducible k-points) on 4 vCPUs (AMD EPYC), summing to 5.2 min.", "BoltzTraP2, band interpolation and search for valleys (12 atoms, 17 bands, 721 irreducible k-points): 14 s on 4 vCPUs (AMD EPYC).", "Together these used 14 vCPU-hours."]}}